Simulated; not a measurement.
{"formula": "WNi4Pt4", "space_group": "I4/mmm", "property": "Bader charges", "method": {"name": "r²SCAN, with Bader's analysis of the density", "program": "our DFT code", "known_error": "In our tests on over 100 crystals, our DFT code's and VASP's mean charges of an element differed by 0.01 e in the median, and by about 0.3 e at most, in perchlorates, where our DFT code's match a calculation with all the electrons."}, "notes": ["A Bader charge is not an oxidation state: in a salt it's usually smaller, and in an alloy it also counts how the atoms share the space.", "Our own script averages the atoms' charges, and gives any maximum of the density on a bond between two like atoms of a non-metal or metalloid to those atoms.", "Electrons between the atoms, as in an electride, count as an atom's unless the density has a maximum there.", "The values leave out spin–orbit coupling.", "The remaining notes are on the crystal's structure and ground state.", "r²SCAN can give a metal moments that are too large, or that the real one lacks, and can choose the wrong order."], "caution": "The crystal's structure or ground state is in some doubt; see the notes after the results.", "values": {"mean_charges_e": {"W": 1.33, "Ni": 0.2, "Pt": -0.53}, "mean_basin_volumes_Å3": {"W": 12.4, "Ni": 10.9, "Pt": 16.1}}, "structure": {"cell": {"a": 7.993, "c": 3.772}, "sites": [["W", "2a", 0, 0, 0], ["Ni", "8i", 0.3383, 0, 0], ["Pt", "8h", 0.3337, 0.3337, 0]], "relaxed_in": "r²SCAN", "starting_structure": "a calculated one from the Alexandria database"}, "ground_state": {"method": "r²SCAN", "program": "our DFT code", "energy_above_hull_meV_per_atom": 97, "magnetic_order": "ferromagnetic", "kind_of_order_is_decided_in_this_method": false}, "notes_on_the_results": {"notes": ["The remaining notes are on the crystal's structure and ground state.", "The magnetic order is undecided, since the lowest states are too close to rank with confidence."]}, "run_times": {"this_property": ["Our DFT code, r²SCAN single point with Bader charges (9 atoms, 1,296 k-points, spin-polarised): 70 s on 16 vCPUs (AMD EPYC)."]}}